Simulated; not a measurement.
{"formula": "Y2PdAu3Al4", "space_group": "P-4m2", "property": "relaxed structure and formation energy", "method": {"name": "r²SCAN", "program": "our DFT code", "known_error": "On alloys and other crystals with few anions or none in our tests, it missed measured formation enthalpies by 0.05 eV per atom and volumes by 1.5% on average. Its competing phases and elements may have used any of our builds. Put on one zero, their energies agreed within 0.13 meV per atom in nine of ten, but about one magnetic run in fifty ended in another state."}, "notes": ["A learned potential took the relaxation's first steps, and DFT finished it. No distortion of lower symmetry was looked for, except any that an order of spins or orbitals brings, so the crystal may be unstable against one.", "The values with spin–orbit coupling rest on a further run, with no atom moved. All the others leave it out. In our tests on six compounds, our DFT code and VASP differed by 0.01 eV per atom on average in the coupling's effect on the formation energy.", "The hull is built from a list of measured and predicted phases of these elements, in the same method. Most of those were relaxed by a learned potential and then loosely by DFT, which in a few left the potential's cell as it was.", "In our tests the cohesive energies of 22 transition metals missed by 0.4 eV per atom on average, and a compound carries its elements' errors in proportion.", "The states at the Fermi level are averaged over about 0.1 eV.", "A label such as Au1 counts that element's sites, in the structure's order.", "The formation energy is relative to hcp Y (ferromagnetic in r²SCAN, unlike the real metal; the moments lower that metal by about 40 meV per Y atom), fcc Pd (ferromagnetic in r²SCAN, unlike the real metal; the moments lower that metal by about 10 meV per Pd atom), fcc Au and fcc Al.", "Our list of phases has no other structure of this formula, so none was compared."], "structure": {"cell": {"a": 4.272, "c": 10.5}, "sites": [["Y", "2g", 0, 0.5, 0.2486], ["Pd", "1a", 0, 0, 0], ["Au", "1b", 0.5, 0.5, 0], ["Au", "2g", 0, 0.5, 0.6371], ["Al", "1c", 0.5, 0.5, 0.5], ["Al", "1d", 0, 0, 0.5], ["Al", "2g", 0, 0.5, 0.8729]], "relaxed_in": "r²SCAN", "before_relaxation": {"source": "a calculated one from the Alexandria database", "space_group": "P-4m2", "cell": {"a": 4.292, "c": 10.604}, "sites": [["Y", "2g", 0, 0.5, 0.2488], ["Pd", "1a", 0, 0, 0], ["Au", "1b", 0.5, 0.5, 0], ["Au", "2g", 0, 0.5, 0.6375], ["Al", "1c", 0.5, 0.5, 0.5], ["Al", "1d", 0, 0, 0.5], ["Al", "2g", 0, 0.5, 0.872]]}}, "values": {"formation_energy_eV_per_atom": -0.828, "energy_above_hull_meV_per_atom": 16, "cohesive_energy_eV_per_atom": 4.53, "band_gap_eV": 0.0, "states_at_fermi_level_per_eV_per_atom": 0.44, "unenhanced_sommerfeld_coefficient_mJ_per_K2_per_mol_of_atoms": 1.05, "density_g_per_cm3": 8.52, "volume_Å3_per_atom": 19.16, "magnetic_order": "none", "formation_energy_with_spin_orbit_eV_per_atom": -0.857, "band_gap_with_spin_orbit_eV": 0.0, "states_at_fermi_level_with_spin_orbit_per_eV_per_atom": 0.43, "dimensions_of_bonding": 3, "is_polar": false, "nearest_neighbours_Å": {"Au–Al": 2.48, "Pd–Al": 2.52, "Y–Au": 3.25}, "neighbours": {"Y": "6 Au (4 at 3.25 and 2 at 3.37 Å), 8 Al (4 at 3.28 and 4 at 3.40 Å) and 2 Pd at 3.37 Å", "Pd": "4 Al at 2.52 Å, 4 Au at 3.02 Å and 4 Y at 3.37 Å [distorted cuboctahedron]", "Au1": "4 Al at 2.52 Å, 4 Pd at 3.02 Å and 4 Y at 3.37 Å [distorted cuboctahedron]", "Au2": "5 Al (1 at 2.48 and 4 at 2.58 Å) and 4 Y at 3.25 Å", "Al1 and Al2": "4 Au at 2.58 Å, 4 Al at 3.02 Å and 4 Y at 3.40 Å [distorted cuboctahedron]", "Al3": "3 Au (1 at 2.48 and 2 at 2.52 Å), 2 Pd at 2.52 Å and 4 Y at 3.28 Å"}, "lowest_mixture_of_other_formulas": [{"formula": "YAu2Al2", "space_group": "P4/nmm", "share_of_atoms": 0.5, "formation_energy_eV_per_atom": -0.786, "structure_is_by_analogy": true}, {"formula": "YAuAl", "space_group": "Pnma", "share_of_atoms": 0.3, "formation_energy_eV_per_atom": -0.885, "structure_is_from": "the Materials Project"}, {"formula": "PdAl", "space_group": "P2_13", "share_of_atoms": 0.2, "formation_energy_eV_per_atom": -0.926, "structure_is_from": "the Materials Project"}], "energy_above_that_mixture_meV_per_atom": 16}, "notes_on_the_results": {"notes": ["No lower state came from starting with parallel or opposed spins."]}, "run_times": {"relaxation_and_ground_state": ["The learned potential PET-MAD, first guess at the structure, which DFT may not use (10 atoms): 18 s on 4 vCPUs (AMD EPYC).", "Our DFT code, r²SCAN single point, 8 runs (10 atoms): from 11 s (192 k-points, light settings) to 33 s (192 k-points, spin-polarised, light settings) on 4 vCPUs (AMD EPYC), summing to 2.6 min.", "Our DFT code, r²SCAN single point, 4 runs (20 atoms, spin-polarised, light settings): from 10 s to 25 s (both of those: 98 k-points) on 16 vCPUs (AMD EPYC), summing to 74 s.", "Our DFT code, r²SCAN relaxation (10 atoms, 196 k-points, 5 steps): 24 s on 4 vCPUs (AMD EPYC).", "Our DFT code, r²SCAN single point with band energies (10 atoms, 256 k-points, bands at 115 k-points): 14 s on 16 vCPUs (AMD EPYC).", "Our DFT code, r²SCAN single point with density of states (10 atoms, 147 k-points, 1,176-point k-mesh for the density of states): 8 s on 16 vCPUs (AMD EPYC).", "Our DFT code, r²SCAN+SOC single point with density of states (10 atoms, 147 k-points, 1,176-point k-mesh for the density of states): 35 s on 16 vCPUs (AMD EPYC).", "Together these used 48 vCPU-minutes."]}}